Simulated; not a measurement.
{"formula": "Mg2Pt4Ga3", "space_group": "Cmce", "property": "orbital make-up of the electronic states", "method": {"name": "r²SCAN, with Löwdin's projections of the states", "program": "our DFT code", "known_error": "In our tests on 61 crystals, our DFT code and VASP agreed within 0.05 eV on a centre and 1 point on a share nine times in ten, but another choice of orbitals often changes a share by 10 to 60% of itself, and typically moves a centre by 0.1 eV, or by 0.3 for an early metal's d and 0.7 for a metal's p."}, "notes": ["Our DFT code projects the states on free atoms' orbitals, made orthogonal by Löwdin's method, and our own script averages over energy, so counts and shares are approximate.", "A shell's centre is the mean energy of the middle 80% of its filled states, over all its element's atoms, and its marks are the means around their 10% and 90% points. Its count includes its share of the bonds, so a formally empty shell has one too.", "Energies are from the Fermi level, and states are counted down to −12 eV, or −17 for Ga 4s and Ga 4p. A shell may have gaps between its marks, so its centre is a mean and needn't be a level. Weight in a distant band can pull a mark far out, and the centre too.", "Densities of states are of both spins, and are converged to about 5%, except beside narrow peaks and in dips. Those at the Fermi level are averaged over about 0.1 eV, so beside a steep edge they take in its tail.", "The rest of the states lies in shells that aren't named, such as most elements' outer s, or in no orbital, as between the atoms. Most metals' empty p shells aren't projected on, so their neighbours' counts and shares take in part of that weight.", "These states are calculated without spin–orbit coupling, which would split Pt 5d."], "values": {"filled_shells": {"Pt 5d": {"electrons_per_atom": 9.1, "centre_eV": -3.65, "lower_mark_eV": -5.6, "upper_mark_eV": -2.0}, "Ga 4s": {"electrons_per_atom": 1.2, "centre_eV": -7.44, "lower_mark_eV": -9.9, "upper_mark_eV": -2.0}, "Ga 4p": {"electrons_per_atom": 2.4, "centre_eV": -4.19, "lower_mark_eV": -7.6, "upper_mark_eV": -0.8}}, "states_at_the_fermi_level_per_eV_per_atom": 0.31, "mean_states_per_eV_per_atom_in_ranges_from_the_fermi_level": {"−1.5 to 0 eV": 0.32, "−0.3 to 0 eV": 0.31, "0 to 0.3 eV": 0.31, "0 to 1.5 eV": 0.29}, "shares_at_the_fermi_level_percent": {"Ga 4p": 38, "Pt 5d": 30, "Ga 4s": 8, "the rest": 25}, "states_at_the_fermi_level_per_eV_per_atom_of_its_element": {"Pt 5d": 0.21, "Ga 4s": 0.073, "Ga 4p": 0.36}}, "structure": {"cell": {"a": 5.567, "b": 14.95, "c": 7.148}, "sites": [["Mg", "8f", 0, 0.0943, 0.4046], ["Pt", "8e", 0.25, 0.4351, 0.25], ["Pt", "8f", 0, 0.1731, 0.0343], ["Ga", "4a", 0, 0, 0], ["Ga", "8e", 0.25, 0.2646, 0.25]], "relaxed_in": "r²SCAN", "starting_structure": "a calculated one from the Alexandria database"}, "ground_state": {"method": "r²SCAN", "program": "our DFT code", "energy_above_hull_meV_per_atom": 21, "magnetic_order": "none"}, "notes_on_the_results": {"notes": ["Within 1.5 eV of the Fermi level the density of states, per eV and atom and averaged over about 0.1 eV, is highest (0.41) at the lower end of that range. Within 1.5 eV of the Fermi level it is lowest (0.26) at −0.35 eV."]}, "run_times": {"this_property": ["Our DFT code, r²SCAN single point with density of states (18 atoms, 245 k-points, 1,521-point k-mesh for the density of states): 62 s on 16 vCPUs (AMD EPYC)."]}}